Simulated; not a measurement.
{"material": "β-Al₀.₇₅Ga₁.₂₅O₃/β-In₀.₂₅Ga₁.₇₅O₃ on β-Ga₂O₃(001)", "family": "junctions of β-Ga₂O₃'s alloys", "design": {"substrate": "beta-Ga2O3", "face": "001", "first": "beta-Al0.75Ga1.25O3", "second": "beta-In0.25Ga1.75O3"}, "junction": "β-Al₀.₇₅Ga₁.₂₅O₃/β-In₀.₂₅Ga₁.₇₅O₃ on β-Ga₂O₃(001)", "structure": "β-gallia", "substrate": "β-Ga₂O₃", "face": "(001)", "method": {"program": "dft", "version": "0.2.0 for most permittivities and relaxations of superlattices", "settings": "PAW at 520 eV. Each layer is relaxed in r²SCAN as a strained bulk crystal. Its band edges are those of a dielectric-dependent hybrid, which is PBE0 with its share of exact exchange set once to the inverse of the layer's electronic permittivity in r²SCAN. r²SCAN adds the shifts from a finer k-mesh and from spin–orbit coupling. The potentials at the atoms of an r²SCAN superlattice line up the two layers, whose middles are held while the interfaces relax, and the barriers are the mean of its two interfaces'."}, "check_against_measurements": {"summary": "The barrier for electrons was compared with 10 measured junctions of β-(Al,Ga)₂O₃ on β-Ga₂O₃ (Bhuiyan et al., 2020, 2021 and 2023; Wakabayashi et al., 2018), each a valence offset from photoemission plus measured gaps, with up to 52% Al, which was rounded to eighths. Its mean error was 0.07 eV in a value and 0.12 eV in a change between two junctions, but nine of the ten come from one laboratory and are uncertain by 0.15 to 0.2 eV, and four are on (100), which isn't offered here since its calculated value depends by up to 0.2 eV on where the alloy's cell is cut. The barrier for holes, on which the type of alignment rests, failed its check, and the face's effect, alloys with In or more Al, other substrates and the gaps are unchecked.", "properties": {"barrier for electrons": {"bar": "met", "least_change_taken_as_resolved": "0.2 eV"}}, "failed": {"barrier for holes": "an error in a change of 0.133 eV, against a bar of 0.06 and 0.125 for predicting no change"}}, "warnings": "An alloy is one small ordered cell, the interfaces are undoped, and the atoms don't vibrate. Whether a layer could be grown, or would relax its strain, separate or take another structure, is untested.", "definitions": "The barrier for electrons is the second layer's conduction edge less the first's, and that for holes is the first's valence edge less the second's. Of the four methods, the last is the result, and the only one that the check against measurements speaks of. The substrate only sets the lattice in the plane. Strain is positive under tension, against a lattice that in an alloy is interpolated linearly between calculated ones.", "barriers_from_the_first_layer_into_the_second_eV": {"r²SCAN": {"electrons": -0.735, "holes": 0.155}, "HSE06": {"electrons": -0.715, "holes": 0.137}, "dielectric-dependent hybrid": {"electrons": -0.815, "holes": -0.036}, "that hybrid with spin–orbit coupling": {"electrons": -0.815, "holes": -0.036}}, "calculated_alignment": "between straddling and staggered, as one barrier is under 0.1 eV", "layers": [{"material": "β-Al₀.₇₅Ga₁.₂₅O₃", "is_an_ordered_model_of_an_alloy": true, "strains_along_the_cell_vectors_in_the_plane_percent": [1.39, 1.6], "principal_strains_in_the_plane_percent": [1.39, 1.6], "strain_along_the_growth_percent": -0.91, "mean_bonds_A": {"Al–O": 1.951, "Ga–O": 2.001, "Ga–O in tetrahedra": 1.852}, "electronic_permittivity_r2scan": 3.47, "share_of_exact_exchange": 0.288, "orbitals_of_the_edges_r2scan": {"valence": {"O 2p": 0.985, "Ga 3d": 0.01}, "conduction": {"O 2s": 0.305, "O 2p": 0.051, "Al 3s": 0.136, "Ga 4s": 0.499, "Ga 4p": 0.007}}, "gap_eV": {"r²SCAN": 3.466, "HSE06": 4.593, "dielectric-dependent hybrid": 5.713, "that hybrid with spin–orbit coupling": 5.714}, "structure_before_relaxing_A": {"symbols": ["O", "O", "O", "O", "O", "O", "O", "O", "O", "O", "O", "O", "Al", "Al", "Al", "Ga", "Ga", "Ga", "Ga", "Ga"], "cell": [[12.254, 0.0, 0.0], [0.0, 3.039, 0.0], [-1.366191, 0.0, 5.520521]], "positions": [[1.871629, 0.0, 0.607257], [7.998629, 1.5195, 0.607257], [5.726873, 0.0, 1.418774], [11.853873, 1.5195, 1.418774], [9.537033, 0.0, 2.412468], [3.410033, 1.5195, 2.412468], [1.350777, 0.0, 3.108053], [7.477777, 1.5195, 3.108053], [5.160936, 0.0, 4.101747], [-0.966064, 1.5195, 4.101747], [9.01618, 0.0, 4.913264], [2.88918, 1.5195, 4.913264], [7.658656, 0.0, 1.733444], [1.531656, 1.5195, 1.733444], [3.229153, 0.0, 3.787077], [9.356153, 1.5195, 3.787077], [10.871071, 0.0, 1.131707], [4.744071, 1.5195, 1.131707], [0.016738, 0.0, 4.388814], [6.143738, 1.5195, 4.388814]]}, "structure_after_relaxing_A": {"symbols": ["O", "O", "O", "O", "O", "O", "O", "O", "O", "O", "O", "O", "Al", "Al", "Al", "Ga", "Ga", "Ga", "Ga", "Ga"], "cell": [[12.254, 0.0, 0.0], [0.0, 3.039, 0.0], [-1.423292, 0.0, 5.519195]], "positions": [[1.825313, -0.0, 0.659228], [7.900598, 1.5195, 0.622212], [5.755457, 0.0, 1.426624], [11.926111, 1.5195, 1.457805], [9.458773, -0.0, 2.363012], [3.350921, 1.5195, 2.402538], [1.378149, 0.0, 3.118482], [7.427922, 1.5195, 3.07997], [5.038963, -0.0, 4.065921], [-1.004961, 1.5195, 4.092087], [8.993868, 0.0, 4.934544], [2.890735, 1.5195, 4.872104], [7.610368, -0.0, 1.720552], [1.530767, 1.5195, 1.757327], [3.196679, 0.0, 3.770167], [9.319588, 1.5195, 3.781582], [10.911313, 0.0, 1.178466], [4.745164, 1.5195, 1.137482], [-0.000288, 0.0, 4.392898], [6.051638, 1.5195, 4.358943]]}}, {"material": "β-In₀.₂₅Ga₁.₇₅O₃", "is_an_ordered_model_of_an_alloy": true, "strains_along_the_cell_vectors_in_the_plane_percent": [-1.46, -1.52], "principal_strains_in_the_plane_percent": [-1.52, -1.46], "strain_along_the_growth_percent": 1.17, "mean_bonds_A": {"In–O": 2.132, "Ga–O": 1.998, "Ga–O in tetrahedra": 1.841}, "electronic_permittivity_r2scan": 3.8, "share_of_exact_exchange": 0.263, "orbitals_of_the_edges_r2scan": {"valence": {"O 2p": 0.981, "Ga 4p": 0.006, "Ga 3d": 0.006}, "conduction": {"O 2s": 0.312, "O 2p": 0.015, "In 5s": 0.109, "Ga 4s": 0.548, "Ga 4p": 0.015}}, "gap_eV": {"r²SCAN": 2.886, "HSE06": 4.015, "dielectric-dependent hybrid": 4.862, "that hybrid with spin–orbit coupling": 4.863}, "structure_before_relaxing_A": {"symbols": ["O", "O", "O", "O", "O", "O", "O", "O", "O", "O", "O", "O", "In", "Ga", "Ga", "Ga", "Ga", "Ga", "Ga", "Ga"], "cell": [[12.254, 0.0, 0.0], [0.0, 3.039, 0.0], [-1.362959, 0.0, 5.754953]], "positions": [[1.871985, 0.0, 0.633045], [7.998985, 1.5195, 0.633045], [5.727704, 0.0, 1.479023], [11.854704, 1.5195, 1.479023], [9.538445, 0.0, 2.514914], [3.411445, 1.5195, 2.514914], [1.352596, 0.0, 3.240038], [7.479596, 1.5195, 3.240038], [5.163338, 0.0, 4.27593], [-0.963662, 1.5195, 4.27593], [9.019057, 0.0, 5.121908], [2.892057, 1.5195, 5.121908], [7.659671, 0.0, 1.807055], [1.532671, 1.5195, 1.807055], [3.23137, 0.0, 3.947898], [9.35837, 1.5195, 3.947898], [10.871733, 0.0, 1.179765], [4.744733, 1.5195, 1.179765], [0.019308, 0.0, 4.575187], [6.146308, 1.5195, 4.575187]]}, "structure_after_relaxing_A": {"symbols": ["O", "O", "O", "O", "O", "O", "O", "O", "O", "O", "O", "O", "In", "Ga", "Ga", "Ga", "Ga", "Ga", "Ga", "Ga"], "cell": [[12.254, 0.0, 0.0], [0.0, 3.039, 0.0], [-1.348804, 0.0, 5.770142]], "positions": [[1.914232, -0.0, 0.655582], [8.081377, 1.5195, 0.494551], [5.555045, -0.0, 1.369079], [11.887179, 1.5195, 1.488186], [9.664921, 0.0, 2.616802], [3.373183, 1.5195, 2.511165], [1.341312, -0.0, 3.234414], [7.525289, 1.5195, 3.375339], [5.130381, -0.0, 4.235739], [-0.883006, 1.5195, 4.35643], [9.134903, -0.0, 5.192233], [2.839735, 1.5195, 5.059643], [7.617232, -0.0, 1.838399], [1.504669, 1.5195, 1.83345], [3.221014, 0.0, 3.899001], [9.467728, 1.5195, 4.037418], [10.899657, -0.0, 1.215373], [4.568241, 1.5195, 1.082777], [0.099043, -0.0, 4.63752], [6.109826, 1.5195, 4.568321]]}}], "superlattice": {"thicknesses_A": {"β-Al₀.₇₅Ga₁.₂₅O₃": 13.8, "β-In₀.₂₅Ga₁.₇₅O₃": 14.4}, "atoms_held": [1, 4, 7, 10, 13, 16, 19, 21, 23, 25, 26, 28, 31, 34, 37, 39, 41, 44, 46, 48, 51, 53, 54, 56, 58, 60, 63, 66, 69, 72, 75, 78, 80, 82, 85, 88, 91, 93, 95, 98], "structure_before_relaxing_A": {"symbols": ["O", "O", "O", "O", "O", "O", "O", "O", "O", "O", "O", "O", "O", "O", "O", "O", "O", "O", "O", "O", "O", "O", "O", "O", "O", "O", "O", "O", "O", "O", "Al", "Al", "Al", "Al", "Al", "Al", "Al", "Al", "Ga", "Ga", "Ga", "Ga", "Ga", "Ga", "Ga", "Ga", "Ga", "Ga", "Ga", "Ga", "O", "O", "O", "O", "O", "O", "O", "O", "O", "O", "O", "O", "O", "O", "O", "O", "O", "O", "O", "O", "O", "O", "O", "O", "O", "O", "O", "O", "O", "O", "In", "In", "Ga", "Ga", "Ga", "Ga", "Ga", "Ga", "Ga", "Ga", "Ga", "Ga", "Ga", "Ga", "Ga", "Ga", "Ga", "Ga", "Ga", "Ga"], "cell": [[12.254, 0.0, 0.0], [0.0, 3.039, 0.0], [5.32376, 0.0, 28.223342]], "positions": [[1.825313, 0.0, 0.659228], [12.656021, 0.0, 6.178423], [11.232729, 0.0, 11.697618], [7.900598, 1.5195, 0.622212], [6.477306, 1.5195, 6.141407], [5.054014, 1.5195, 11.660602], [5.755457, 0.0, 1.426624], [4.332165, 0.0, 6.945819], [2.908873, 0.0, 12.465014], [11.926111, 1.5195, 1.457805], [10.502819, 1.5195, 6.977], [9.079527, 1.5195, 12.496195], [9.458773, 0.0, 2.363012], [8.035481, 0.0, 7.882207], [6.612189, 0.0, 13.401402], [3.350921, 1.5195, 2.402538], [1.927629, 1.5195, 7.921733], [12.758337, 1.5195, 13.440928], [1.378149, 0.0, 3.118482], [12.208857, 0.0, 8.637677], [7.427922, 1.5195, 3.07997], [6.00463, 1.5195, 8.599165], [5.038963, 0.0, 4.065921], [3.615671, 0.0, 9.585116], [11.249039, 1.5195, 4.092087], [9.825747, 1.5195, 9.611282], [8.993868, 0.0, 4.934544], [7.570576, 0.0, 10.453739], [2.890735, 1.5195, 4.872104], [13.721443, 1.5195, 10.391299], [7.610368, 0.0, 1.720552], [6.187076, 0.0, 7.239747], [4.763784, 0.0, 12.758942], [1.530767, 1.5195, 1.757327], [12.361475, 1.5195, 7.276522], [10.938183, 1.5195, 12.795717], [3.196679, 0.0, 3.770167], [1.773387, 0.0, 9.289362], [9.319588, 1.5195, 3.781582], [7.896296, 1.5195, 9.300777], [10.911313, 0.0, 1.178466], [9.488021, 0.0, 6.697661], [8.064729, 0.0, 12.216856], [4.745164, 1.5195, 1.137482], [3.321872, 1.5195, 6.656677], [14.15258, 1.5195, 12.175872], [12.253712, 0.0, 4.392898], [10.83042, 0.0, 9.912093], [6.051638, 1.5195, 4.358943], [4.628346, 1.5195, 9.878138], [9.9356, 0.0, 17.33864], [8.586796, 0.0, 23.108782], [3.848745, 1.5195, 17.177609], [14.753941, 1.5195, 22.947751], [13.576413, 0.0, 18.052137], [12.227609, 0.0, 23.822279], [7.654547, 1.5195, 18.171244], [6.305743, 1.5195, 23.941386], [5.432289, 0.0, 19.29986], [16.337485, 0.0, 25.070002], [11.394551, 1.5195, 19.194223], [10.045747, 1.5195, 24.964365], [10.711484, 0.0, 14.14733], [9.36268, 0.0, 19.917472], [8.013876, 0.0, 25.687614], [4.641461, 1.5195, 14.288255], [15.546657, 1.5195, 20.058397], [14.197853, 1.5195, 25.828539], [14.500553, 0.0, 15.148655], [13.151749, 0.0, 20.918797], [11.802945, 0.0, 26.688939], [8.487166, 1.5195, 15.269346], [7.138362, 1.5195, 21.039488], [5.789558, 1.5195, 26.80963], [6.251075, 0.0, 16.105149], [4.902271, 0.0, 21.875291], [15.807467, 0.0, 27.645433], [12.209907, 1.5195, 15.972559], [10.861103, 1.5195, 21.742701], [9.512299, 1.5195, 27.512843], [15.6386, 0.0, 18.521457], [14.289796, 0.0, 24.291599], [9.526037, 1.5195, 18.516508], [8.177233, 1.5195, 24.28665], [12.591186, 0.0, 14.811917], [11.242382, 0.0, 20.582059], [9.893578, 0.0, 26.352201], [6.5839, 1.5195, 14.950334], [5.235096, 1.5195, 20.720476], [16.140292, 1.5195, 26.490618], [6.667025, 0.0, 17.898431], [5.318221, 0.0, 23.668573], [12.589609, 1.5195, 17.765835], [11.240805, 1.5195, 23.535977], [9.469215, 0.0, 15.550436], [8.120411, 0.0, 21.320578], [6.771607, 0.0, 27.09072], [3.225998, 1.5195, 15.481237], [14.131194, 1.5195, 21.251379], [12.78239, 1.5195, 27.021521]]}, "structure_after_relaxing_A": {"symbols": ["O", "O", "O", "O", "O", "O", "O", "O", "O", "O", "O", "O", "O", "O", "O", "O", "O", "O", "O", "O", "O", "O", "O", "O", "O", "O", "O", "O", "O", "O", "Al", "Al", "Al", "Al", "Al", "Al", "Al", "Al", "Ga", "Ga", "Ga", "Ga", "Ga", "Ga", "Ga", "Ga", "Ga", "Ga", "Ga", "Ga", "O", "O", "O", "O", "O", "O", "O", "O", "O", "O", "O", "O", "O", "O", "O", "O", "O", "O", "O", "O", "O", "O", "O", "O", "O", "O", "O", "O", "O", "O", "In", "In", "Ga", "Ga", "Ga", "Ga", "Ga", "Ga", "Ga", "Ga", "Ga", "Ga", "Ga", "Ga", "Ga", "Ga", "Ga", "Ga", "Ga", "Ga"], "cell": [[12.254, 0.0, 0.0], [0.0, 3.039, 0.0], [5.32376, 0.0, 28.223342]], "positions": [[1.827426, 0.0, 0.641859], [12.656021, 0.0, 6.178423], [11.212474, -0.0, 11.707501], [7.896296, 1.5195, 0.632581], [6.477306, 1.5195, 6.141407], [5.074058, 1.5195, 11.683491], [5.750862, 0.0, 1.391805], [4.332165, 0.0, 6.945819], [2.932154, -0.0, 12.505346], [11.925581, 1.5195, 1.453634], [10.502819, 1.5195, 6.977], [9.055939, 1.5195, 12.512715], [9.460229, 0.0, 2.357078], [8.035481, 0.0, 7.882207], [6.638585, -0.0, 13.469526], [3.350193, 1.5195, 2.394456], [1.927629, 1.5195, 7.921733], [12.761043, 1.5195, 13.422794], [1.377714, 0.0, 3.112134], [12.208857, 0.0, 8.637677], [7.424604, 1.5195, 3.078053], [6.00463, 1.5195, 8.599165], [5.040966, 0.0, 4.053574], [3.615671, 0.0, 9.585116], [11.249643, 1.5195, 4.091822], [9.825747, 1.5195, 9.611282], [8.993868, 0.0, 4.934544], [7.568294, -0.0, 10.461235], [2.890735, 1.5195, 4.872104], [13.734609, 1.5195, 10.400023], [7.606921, -0.0, 1.730238], [6.187076, 0.0, 7.239747], [4.801913, -0.0, 12.803268], [1.529696, 1.5195, 1.741441], [12.361475, 1.5195, 7.276522], [10.907411, 1.5195, 12.811176], [3.193605, 0.0, 3.766178], [1.773387, 0.0, 9.289362], [9.325417, 1.5195, 3.779813], [7.896296, 1.5195, 9.300777], [10.913615, 0.0, 1.161565], [9.488021, 0.0, 6.697661], [8.051053, -0.0, 12.236116], [4.731934, 1.5195, 1.118669], [3.321872, 1.5195, 6.656677], [14.178276, 1.5195, 12.184116], [12.253712, 0.0, 4.392898], [10.828125, -0.0, 9.92076], [6.051638, 1.5195, 4.358943], [4.634223, 1.5195, 9.896196], [9.915065, 0.0, 17.326215], [8.586796, 0.0, 23.108782], [3.864149, 1.5195, 17.165817], [14.753941, 1.5195, 22.947751], [13.576413, 0.0, 18.052137], [12.224535, 0.0, 23.8133], [7.654547, 1.5195, 18.171244], [6.311522, 1.5195, 23.950277], [5.432289, 0.0, 19.29986], [16.324382, 0.0, 25.052331], [11.394551, 1.5195, 19.194223], [10.05386, 1.5195, 24.975767], [10.728868, 0.0, 14.152059], [9.36268, 0.0, 19.917472], [8.036356, -0.0, 25.711162], [4.631671, 1.5195, 14.156136], [15.546657, 1.5195, 20.058397], [14.190202, 1.5195, 25.848771], [14.513026, -0.0, 15.195747], [13.151749, 0.0, 20.918797], [11.839897, 0.0, 26.68631], [8.444434, 1.5195, 15.242005], [7.138362, 1.5195, 21.039488], [5.771879, 1.5195, 26.774882], [6.21513, 0.0, 16.086635], [4.902271, 0.0, 21.875291], [15.779002, 0.0, 27.613828], [12.206275, 1.5195, 15.981807], [10.861103, 1.5195, 21.742701], [9.590085, 1.5195, 27.559737], [15.6386, 0.0, 18.521457], [14.272001, -0.0, 24.295871], [9.526037, 1.5195, 18.516508], [8.189502, 1.5195, 24.292974], [12.611005, -0.0, 14.838693], [11.242382, 0.0, 20.582059], [9.924164, -0.0, 26.377028], [6.517341, 1.5195, 14.918707], [5.235096, 1.5195, 20.720476], [16.128599, 1.5195, 26.456145], [6.660698, 0.0, 17.88516], [5.318221, 0.0, 23.668573], [12.596094, 1.5195, 17.769598], [11.240805, 1.5195, 23.535977], [9.448643, 0.0, 15.535757], [8.120411, 0.0, 21.320578], [6.753382, 0.0, 27.070115], [3.27715, 1.5195, 15.442667], [14.131194, 1.5195, 21.251379], [12.797491, 1.5195, 27.084203]]}}, "run_times": ["r²SCAN relaxation of a strained layer in the DFT code (20 atoms): 44 s on 16 vCPUs (AMD EPYC).", "r²SCAN bands and permittivity of a strained layer in the DFT code (20 atoms): 68 s on 16 vCPUs (AMD EPYC).", "r²SCAN, HSE06, dielectric-dependent hybrid and spin–orbit levels of a strained layer in the DFT code (20 atoms): 65 s on 16 vCPUs (AMD EPYC).", "r²SCAN relaxation of a strained layer in the DFT code (20 atoms): 48 s on 16 vCPUs (AMD EPYC).", "r²SCAN bands and permittivity of a strained layer in the DFT code (20 atoms): 403 s on 16 vCPUs (AMD EPYC).", "r²SCAN, HSE06, dielectric-dependent hybrid and spin–orbit levels of a strained layer in the DFT code (20 atoms): 144 s on 16 vCPUs (Intel Xeon).", "r²SCAN relaxation of the superlattice (100 atoms): 172 s on 16 vCPUs (Intel Xeon)."]}